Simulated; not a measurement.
{"formula": "Na4Bi3MnSe8", "space_group": "R-3m", "property": "relaxed structure and formation energy", "method": {"name": "r²SCAN+rVV10", "program": "dft"}, "notes": ["A learned potential took the relaxation's first steps, and DFT finished it. No distortion of lower symmetry was looked for, except any that an order of spins or orbitals brings, so the crystal may be unstable against one.", "The values with spin–orbit coupling rest on a further run, with no atom moved and the spins started along c. All the others leave it out. In our tests on four compounds of Pb, formation energies lay 0.12 eV per atom below measured enthalpies on average without the coupling, and 0.03 below with it.", "The hull is built from a list of measured and predicted phases of these elements, in the same method. Most of those were relaxed by a learned potential and then loosely by DFT, which in a few left the potential's cell as it was.", "In our tests the cohesive energies of 22 transition metals missed by 0.4 eV per atom on average, and a compound carries its elements' errors in proportion.", "Without spin–orbit coupling, which lowers free atoms of Tl, Pb, Bi and Po, the cohesive energy is too high.", "A label such as Na1 counts that element's sites, in the structure's order.", "Our list of phases has no other structure of this formula, so none was compared.", "Without a U, r²SCAN+rVV10 can turn an insulating sulfide or selenide with moments into a metal, as r²SCAN did GaV₄S₈ in our tests, though most such metals had no gap in HSE06 either.", "r²SCAN+rVV10 can give a metal moments that are too large, or that the real one lacks, and can choose the wrong order."], "caution": "Some of these results are doubtful; see the notes after them.", "values": {"formation_energy_eV_per_atom": -0.862, "energy_above_hull_meV_per_atom": 34, "cohesive_energy_eV_per_atom": 3.19, "band_gap_eV": 0.0, "states_at_fermi_level_per_eV_per_atom": null, "unenhanced_sommerfeld_coefficient_mJ_per_K2_per_mol_of_atoms": null, "density_g_per_cm3": 5.78, "volume_Å3_per_atom": 25.23, "magnetic_order": "ferromagnetic", "kind_of_order_is_decided_in_this_method": true, "net_moment_μB_per_formula_unit": 4.0, "formation_energy_with_spin_orbit_eV_per_atom": -0.805, "band_gap_with_spin_orbit_eV": 0.0, "states_at_fermi_level_with_spin_orbit_per_eV_per_atom": null, "dimensions_of_bonding": 3, "is_polar": false, "nearest_neighbours_Å": {"Mn–Se": 2.7, "Bi–Se": 2.92, "Na–Se": 2.95}, "neighbours": {"Na1": "6 Se at 3.17 Å [NaSe₆ octahedron]", "Na2": "6 Se (2 at 2.95 and 4 at 2.96 Å) [NaSe₆ octahedron, angles 79 to 101°]", "Bi": "6 Se at 2.92 Å [BiSe₆ octahedron, angles 82 to 98°]", "Mn": "6 Se at 2.70 Å [MnSe₆ octahedron]", "Se1": "3 Bi at 2.92 Å and 3 Na at 2.95 Å", "Se2": "1 Mn at 2.70 Å, 2 Bi at 2.92 Å and 3 Na (2 at 2.96 and 1 at 3.17 Å)"}, "lowest_mixture_of_other_formulas": [{"formula": "NaBiSe2", "space_group": "R-3m", "share_of_atoms": 0.75, "formation_energy_eV_per_atom": -0.859, "structure_is_from": "the Materials Project"}, {"formula": "NaMnSe2", "space_group": "R-3m", "share_of_atoms": 0.25, "formation_energy_eV_per_atom": -1.008, "structure_is_by_analogy": true}], "energy_above_that_mixture_meV_per_atom": 34}, "structure": {"cell": {"a": 8.191, "c": 20.843}, "sites": [["Na", "3a", 0, 0, 0], ["Na", "9e", 0.5, 0, 0], ["Bi", "9d", 0.5, 0, 0.5], ["Mn", "3b", 0, 0, 0.5], ["Se", "6c", 0, 0, 0.249], ["Se", "18h", 0.1542, 0.8458, 0.5759]], "relaxed_in": "r²SCAN+rVV10", "before_relaxation": {"source": "a calculated one from the Alexandria database", "space_group": "R-3m", "cell": {"a": 8.288, "c": 21.216}, "sites": [["Na", "3a", 0, 0, 0], ["Na", "9e", 0.5, 0, 0], ["Bi", "9d", 0.5, 0, 0.5], ["Mn", "3b", 0, 0, 0.5], ["Se", "6c", 0, 0, 0.2478], ["Se", "18h", 0.1522, 0.8478, 0.5739]]}}, "notes_on_the_results": {"notes": ["Through its 6 Se, Na1 shares edges with 6 Na and 6 Bi, and corners with 6 Mn. Through its 6 Se, Na2 shares edges with 6 Na, 4 Bi and 2 Mn, and corners with 6 Bi. Through its 6 Se, Bi shares edges with 6 Na, 4 Bi and 2 Mn, and corners with 6 Na. Through its 6 Se, Mn shares edges with 6 Na and 6 Bi, and corners with 6 Na.", "The formation energy is relative to bcc Na, rhombohedral Bi, antiferromagnetic δ-Mn (lower in r²SCAN+rVV10 than its usual form) and trigonal Se.", "The Mn ions lie on a symmetry axis and, by a rough count from the net moment, may have their d level partly filled. Uniform strains that split it led to no clearly lower state, but no run started from a Jahn–Teller distortion that alternates from ion to ion. So r²SCAN+rVV10 could have missed a gap that needs such a distortion, or an order of the orbitals or charges.", "Its Fermi level lies about 0.3 eV below a gap of about 1.4 eV, with 1 hole between them for every 16 atoms.", "No value is given for the states at the Fermi level or the Sommerfeld coefficient, since the states vary too steeply with energy there for an average to describe them."], "on_the_method": {"known_error": "On compounds with a large volume per atom in our tests, it missed measured formation enthalpies by 0.06 eV per atom and volumes by 1.7% on average. Its competing phases and elements may have used any of our builds. Put on one zero, their energies agreed within 0.13 meV per atom in nine of ten, but about one magnetic run in fifty ended in another state."}}, "run_times": {"relaxation_and_ground_state": ["The learned potential PET-OMat, first guess at the structure, which DFT may not use (16 atoms): 8 s on 4 vCPUs (Intel Xeon).", "r²SCAN+rVV10 single point, 2 runs (16 atoms, 3×3×3 k-mesh, spin-polarised): 20 s (light settings) and 25 s on 4 vCPUs (Intel Xeon).", "r²SCAN+rVV10 single point, 12 runs (spin-polarised): from 7 s (16 atoms, 3×3×3 k-mesh, light settings) to 2.5 min (64 atoms, 64 k-points, light settings) on 16 vCPUs (Intel Xeon), summing to 8.1 min.", "r²SCAN+rVV10 relaxation (16 atoms, 98 k-points, spin-polarised, 5 steps): 12 s on 16 vCPUs (AMD EPYC).", "r²SCAN+rVV10 single point with band energies, 2 runs (16 atoms, 8×8×8 k-mesh, spin-polarised): 52 s (bands at 13 k-points) and 66 s (bands at 65 k-points) on 16 vCPUs (Intel Xeon).", "r²SCAN+rVV10 single point with density of states (16 atoms, 4×4×4 k-mesh, 8×8×8 k-mesh for the density of states, spin-polarised): 35 s on 16 vCPUs (Intel Xeon).", "r²SCAN+rVV10+SOC single point with density of states (16 atoms, 4×4×4 k-mesh, 8×8×8 k-mesh for the density of states): 69 s on 16 vCPUs (Intel Xeon).", "Together these used 3.3 vCPU-hours."]}}